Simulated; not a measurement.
{"formula": "KCoRhF6", "space_group": "P312", "property": "refractive index and optical absorption", "method": {"name": "r²SCAN+U by independent particles, moved to HSE06's gap, without excitons, local fields, phonons or spin–orbit coupling", "program": "dft", "known_error": "We have no test on magnets, and in our tests on 54 other crystals with direct gaps over 1.2 eV, it missed the refractive index measured below the gap by 3% on average."}, "notes": ["In a magnet one shift for all transitions is crude, and those within an ion's own shell, which colour many such crystals, are missing.", "The onsets share the error of HSE06's gap. In our tests on 44 magnetic insulators of 3d metals, HSE06 missed the measured gap, mostly an edge of absorption, by 0.7 eV on average, and was usually too wide.", "Coordinates of k are in the reciprocal axes of the conventional cell.", "The remaining notes are on the crystal's structure and ground state.", "In our tests on five chlorides and bromides, the gap in r²SCAN with a U was up to 1.5 eV too narrow. We have tested no fluoride, whose gap may be several eV too narrow.", "r²SCAN+U can choose the wrong magnetic order, or give one to a crystal that really has none."], "caution": "The crystal's structure or ground state is in some doubt; see the notes after the results.", "structure": {"cell": {"a": 5.34, "c": 5.746}, "sites": [["K", "1a", 0, 0, 0], ["Co", "1d", "1/3", "2/3", 0.5], ["Rh", "1f", "2/3", "1/3", 0.5], ["F", "6l", 0.3637, 0.0094, 0.686]], "relaxed_in": "r²SCAN+U (U = 2.3 eV on Co)", "starting_structure": "a calculated one from the Alexandria database"}, "values": {"refractive_index_at_long_wavelengths": 1.52, "electronic_permittivity": 2.31, "refractive_index_at_589_nm": 1.54, "refractive_index_at_589_nm_by_polarisation": {"across c": 1.55, "along c": 1.5}, "birefringence_at_long_wavelengths": 0.047, "birefringence_at_589_nm": 0.052, "abbe_number": 48, "onset_of_direct_absorption_at_1_per_μm_eV": 4.35, "onset_above_band_gap_eV": 0.09, "onset_of_direct_absorption_at_10_per_μm_eV": 5.88, "direct_absorption_at_589_nm_per_μm": 0, "efficiency_of_an_ideal_solar_cell_0.5_μm_thick_by_direct_absorption_percent": 0.0}, "ground_state": {"method": "r²SCAN+U", "program": "dft", "energy_above_hull_meV_per_atom": 6, "magnetic_order": "ferromagnetic", "kind_of_order_is_decided_in_this_method": false}, "notes_on_the_results": {"notes": ["Every transition is moved up by 1.53 eV, which makes the least direct gap 4.25 eV, as in HSE06. That is also its band gap.", "The transition across r²SCAN+U's least direct gap, at a point near k = (0.66, −0.32, 0.31), is forbidden or nearly so: its Kane energy 2|p|²/m is under 0.01 eV. No transition at that point up to 3.0 eV higher has a mean Kane energy of 1 eV.", "The polarisations' onsets lie close together: their spread, from where one reaches 1 per μm to where all do, is 0.04 eV.", "Up to 11 eV, the mean ε₂, smoothed by 0.1 eV, has 6 peaks, of which the lowest in energy and the most prominent are 0.18 at 4.5 eV, 0.38 at 5.9 eV, 4.4 at 8.0 eV and 3.2 at 9.0 eV.", "The remaining notes are on the crystal's structure and ground state.", "The magnetic order is undecided, since the lowest states are too close to rank with confidence."]}, "run_times": {"this_property": ["HSE06 single point with band energies (9 atoms, 4×4×4 k-mesh, bands at 4 k-points, spin-polarised): 66 s on 16 vCPUs (Intel Xeon).", "r²SCAN+U single point with independent-particle optics (9 atoms, 392 k-points, 84 bands, k·p interpolation between the k-points, spin-polarised): 2.6 min on 4 vCPUs (Intel Xeon).", "r²SCAN+U single point with independent-particle optics (9 atoms, 392 k-points, 1 k-point for the optics, 26 empty bands, spin-polarised): 1.9 min on 4 vCPUs (Intel Xeon).", "Together these used 35 vCPU-minutes."]}}